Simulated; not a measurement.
{"formula": "CaIrGa3Al", "space_group": "Pmma", "property": "optical response and colour of a metal", "method": {"name": "r²SCAN", "program": "dft", "known_error": "In our tests on 21 metals, its reflectance near 633 nm missed the measured one by 4 percentage points in the median, but by 19 to 28 in copper, TiN and AuAl₂, and in an earlier test by 38 in VN."}, "notes": ["The spectrum is that of independent particles, without local fields or spin–orbit coupling. The free electrons' damping isn't calculated, but taken as 0.1 eV. The transitions between bands are smeared by 0.1 eV, and their lifetimes, which would smooth peaks and dips, are left out.", "A reflectance is a flat surface's at normal incidence, and the colour is that of its mirror reflection in daylight. They and ε are means over polarisations. The film is free-standing and has that mean ε, and the sunlight is AM1.5G. The sphere is far smaller than the wavelength, and a value for a range is a mean over photon energy.", "The lowest plasmon is taken as the first energy at which ε₁ rises through zero with an ε₂ under 2, or under 5 if that zero is sharp. The strongest peak of energy loss can lie far higher. Over 8 eV ε₁ often grazes zero, so the plasmon can be many eV wide, and another zero could have counted. Its energy hasn't been tested against measurement."], "values": {"unscreened_plasma_energy_of_free_electrons_eV": 3.8, "least_unscreened_plasma_energy_over_polarisations_eV": 3.09, "polarisation_of_plasmon_and_onset": "along b", "lowest_plasmon_eV": 14.68, "interband_onset_eV": null, "reflectance_percent": {"450 nm": 59, "550 nm": 54, "633 nm": 54, "650 nm": 53}, "permittivity_at_633_nm": {"ε1": 15, "ε2": 28}, "interband_ε2": {"0.5 eV": 31, "0.75 eV": 18, "1 eV": 17, "1.25 eV": 13, "1.5 eV": 17, "2 eV": 29, "3 eV": 19, "5 eV": 7.6}, "colour_CIELAB": {"L*": 79, "a*": 0, "b*": -4, "C*": 4}, "sunlight_absorbed_by_an_opaque_piece_percent": 47, "daylight_through_a_10_nm_film_percent": 15, "width_of_hyperbolic_range_eV": 0.0, "absorption_of_a_small_sphere_in_water_um2_per_um3": {"400 to 700 nm": 9.6, "700 to 1350 nm": 4.8}, "mean_interband_ε2_from_800_to_2500_nm": 18}, "structure": {"cell": {"a": 7.948, "b": 4.001, "c": 6.926}, "sites": [["Ca", "2e", 0.25, 0, 0.3864], ["Ir", "2e", 0.25, 0, 0.8113], ["Ga", "2a", 0, 0, 0], ["Ga", "4j", 0.0556, 0.5, 0.6903], ["Al", "2f", 0.25, 0.5, 0.0421]], "relaxed_in": "r²SCAN", "starting_structure": "a calculated one from the Open Quantum Materials Database"}, "ground_state": {"method": "r²SCAN", "program": "dft", "energy_above_hull_meV_per_atom": 103, "magnetic_order": "none"}, "notes_on_the_results": {"notes": ["The free electrons' plasma energy is 3.80 eV (3.1 along a, 4.7 along b and 3.5 along c). The plasmon is given for light polarised along b, where the crystal conducts best. That polarisation's ε₁ first rises through zero at 1.19 eV, but with an ε₂ of 12 that is too damped to count as a plasmon. The lowest zero that is sharp, or has little loss, is the plasmon at 14.68 eV.", "Up to 8 eV, the mean ε₂ of the transitions between bands has local peaks of 31 at 0.5 eV and 28 at 2.4 eV. For light polarised along b, the ε₂ of the transitions between bands is already over 1 at 0.3 eV, the lowest energy that is looked at, so no onset is given. A clear window, in which it stays under 1 just above the plasmon, is looked for only where the plasmon lies under 5 eV.", "At 633 nm, by axis, ε is 24 + 36i along a, 8.6 + 16i along b and 13 + 33i along c. Depending on the polarisation, it reflects 59% along a, 45% along b and 58% along c, a contrast of 14 points.", "Between 0.5 and 5 eV, a small sphere of it in water absorbs with its most prominent peak at 1.17 eV, where its cross-section for each volume is 6.0 μm² per μm³ and ε is −0.72 + 12i for the polarisation that absorbs most. By 5 eV that cross-section has risen further, to 67. The sphere's plasmon needs ε₁ near −3.5 and a small ε₂.", "From 2.49 eV to 3.34 eV, ε₁ is negative for one polarisation and positive for another, and that is the widest of several such stretches. But to count as hyperbolic it has to be larger in size than ε₂ in both, and no such range is 0.05 eV wide. Within that stretch it comes nearest at 2.60 eV, where ε is −0.81 + 29i along a, 2.8 + 21i along b and −3.7 + 29i along c."]}, "run_times": {"this_property": ["r²SCAN single point with independent-particle optics (12 atoms, 270 k-points, 135-point k-mesh for the optics, 155 bands, k·p interpolation between the k-points): 2.7 min on 4 vCPUs (Intel Xeon)."]}}